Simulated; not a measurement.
{"formula": "Rb3ScAs2", "space_group": "Ibam", "property": "relaxed structure and formation energy", "method": {"name": "r²SCAN+rVV10", "program": "dft"}, "notes": ["A learned potential took the relaxation's first steps, and DFT finished it. No distortion of lower symmetry was looked for, except any that an order of spins or orbitals brings, so the crystal may be unstable against one.", "The hull is built from a list of measured and predicted phases of these elements, in the same method. Most of those were relaxed by a learned potential and then loosely by DFT, which in a few left the potential's cell as it was.", "In our tests the cohesive energies of 22 transition metals missed by 0.4 eV per atom on average, and a compound carries its elements' errors in proportion.", "A label such as Rb1 counts that element's sites, in the structure's order.", "Our list of phases has no other structure of this formula, so none was compared."], "caution": "Some of these results are doubtful; see the notes after them.", "structure": {"cell": {"a": 8.175, "b": 15.243, "c": 6.983}, "sites": [["Rb", "4a", 0, 0, 0.25], ["Rb", "8j", 0.2161, 0.3145, 0], ["Sc", "4b", 0.5, 0, 0.25], ["As", "8j", 0.1802, 0.5924, 0]], "relaxed_in": "r²SCAN+rVV10", "before_relaxation": {"source": "a guess, made by putting other elements into another crystal's structure, and relaxing or resizing it with learned potentials", "space_group": "Ibam", "cell": {"a": 8.211, "b": 15.39, "c": 7.018}, "sites": [["Rb", "4a", 0, 0, 0.25], ["Rb", "8j", 0.2201, 0.3155, 0], ["Sc", "4b", 0.5, 0, 0.25], ["As", "8j", 0.1793, 0.593, 0]]}}, "values": {"formation_energy_eV_per_atom": -0.848, "energy_above_hull_meV_per_atom": 0, "cohesive_energy_eV_per_atom": 2.99, "band_gap_eV": 0.97, "gap_is_direct": true, "least_direct_gap_eV": 0.97, "density_g_per_cm3": 3.44, "volume_Å3_per_atom": 36.25, "magnetic_order": "none", "dimensions_of_bonding": 3, "is_polar": false, "nearest_neighbours_Å": {"Sc–As": 2.68, "Rb–As": 3.44}, "neighbours": {"Rb1": "4 As at 3.44 Å [RbAs₄, with angles of 81, 119 and 132°]", "Rb2": "4 As (1 at 3.49, 1 at 3.54 and 2 at 3.78 Å) and 2 Sc at 3.76 Å [RbAs₄, with angles of 77, 113, 128 and 135°; 1 more As at 4.24 Å]", "Sc": "4 As at 2.68 Å and 2 Sc at 3.49 Å [ScAs₄ tetrahedron, angles 99 to 117°]", "As": "2 Sc at 2.68 Å (81° apart) and 6 Rb at 3.44 to 3.78 Å"}, "shortest_distances_of_other_pairs_Å": {"Rb–Rb": 3.49}, "lowest_mixture_of_other_formulas": [{"formula": "Rb3As", "space_group": "P6_3cm", "share_of_atoms": 0.667, "formation_energy_eV_per_atom": -0.42, "structure_is_by_analogy": true}, {"formula": "ScAs", "space_group": "Fm-3m", "share_of_atoms": 0.333, "formation_energy_eV_per_atom": -1.612, "structure_is_from": "the Materials Project"}], "energy_above_that_mixture_meV_per_atom": -31}, "notes_on_the_results": {"notes": ["Through its 4 As, Sc shares edges with 2 Sc. That count leaves out Rb.", "The formation energy is relative to bcc Rb, hcp Sc (ferromagnetic in r²SCAN+rVV10, unlike the real metal; the moments lower that metal by about 40 meV per Sc atom) and grey As.", "The relaxed crystal is itself among the listed phases, one built by analogy with a form of Rb₃InAs₂.", "No moments survive from a start with parallel spins.", "The band gap is direct, at Γ.", "At its size, the gap in r²SCAN+rVV10 is typically 20 to 40% too narrow, by our tests, and can be under half the real one."], "on_the_method": {"known_error": "On compounds with a large volume per atom in our tests, it missed measured formation enthalpies by 0.06 eV per atom and volumes by 1.7% on average. Its competing phases and elements may have used any of our builds. Put on one zero, their energies agreed within 0.13 meV per atom in nine of ten, but about one magnetic run in fifty ended in another state."}}, "run_times": {"relaxation_and_ground_state": ["The learned potential PET-MAD, first guess at the structure, which DFT may not use (12 atoms): 15 s on 4 vCPUs (AMD EPYC).", "r²SCAN+rVV10 single point (12 atoms, 24 k-points, spin-polarised): 19 s on 4 vCPUs (Intel Xeon).", "r²SCAN+rVV10 single point (12 atoms, 128 k-points): 7 s on 16 vCPUs (AMD EPYC).", "r²SCAN+rVV10 relaxation, 2 runs (12 atoms): 8 s (48 k-points, 5 steps) and 11 s (96 k-points, 2 steps) on 16 vCPUs (AMD EPYC).", "r²SCAN+rVV10 single point with band energies (12 atoms, 48 k-points, bands at 54 k-points): 7 s on 16 vCPUs (AMD EPYC).", "r²SCAN+rVV10 single point with band energies (12 atoms, 48 k-points, bands at 9 k-points): 12 s on 4 vCPUs (AMD EPYC).", "Together these used 12 vCPU-minutes."]}}